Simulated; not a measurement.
{"formula": "Ba3Al2MoO8", "space_group": "P-3m1", "property": "band gap and magnetic moments under pressure", "method": {"name": "r²SCAN+U (U = 2.7 eV on Mo), from cells of slightly less and more volume with the shape and atoms relaxed, at 0 K", "program": "dft", "known_error": "In our tests of r²SCAN on nine mostly stiff crystals without moments, the gap's dE/d ln V was on average 1.0 eV from the measured one and its dE/dP 7 meV per GPa, though a soft crystal's error per GPa can be many times that, and those tests say nothing of a magnet's slopes."}, "notes": ["The remaining notes are on the crystal's structure and ground state.", "The gap in r²SCAN+U may be too narrow, but a U on Mo or W can also open a gap in a crystal that is really a metal.", "r²SCAN+U can choose the wrong magnetic order, or give one to a crystal that really has none."], "caution": "Some of these results are doubtful; see the notes after them.", "structure": {"cell": {"a": 5.675, "c": 7.39}, "sites": [["Ba", "1a", 0, 0, 0], ["Ba", "2d", "1/3", "2/3", 0.323], ["Al", "2d", "1/3", "2/3", 0.7649], ["Mo", "1b", 0, 0, 0.5], ["O", "2d", "1/3", "2/3", 0.9946], ["O", "6i", 0.1665, 0.8335, 0.668]], "relaxed_in": "r²SCAN+U (U = 2.7 eV on Mo)", "starting_structure": "a calculated one from the Alexandria database"}, "values": {"gap_slope_with_pressure_meV_per_GPa": null, "gap_slope_with_log_volume_eV": null, "least_direct_gap_slope_with_log_volume_eV": null, "log_moment_slope_with_log_volume": null, "hydrostatic_bulk_modulus_GPa": null}, "ground_state": {"method": "r²SCAN+U", "program": "dft", "energy_above_hull_meV_per_atom": 81, "band_gap_eV": 1.38, "magnetic_order": "antiferromagnetic"}, "notes_on_the_results": {"notes": ["Under pressure the cell has a strain that costs next to nothing, so no slope is given.", "Its elastic constants didn't settle whether the structure is mechanically stable, and these results are for it with its symmetry kept."]}, "run_times": {"this_property": ["r²SCAN+U relaxation in a fixed cell, 5 runs (28 atoms, 108 k-points, spin-polarised): from 2.2 min (7 steps) to 7.2 min (13 steps) on 16 vCPUs (Intel Xeon), summing to 17 min."]}}